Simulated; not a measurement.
{"formula": "KTlZn2Cl8", "space_group": "C2/m", "property": "relaxed structure and formation energy", "method": {"name": "r²SCAN+rVV10", "program": "dft"}, "notes": ["A learned potential took the relaxation's first steps, and DFT finished it. No distortion of lower symmetry was looked for, except any that an order of spins or orbitals brings, so the crystal may be unstable against one.", "The values with spin–orbit coupling rest on a further run, with no atom moved. All the others leave it out.", "The hull is built from a list of measured and predicted phases of these elements, in the same method. Most of those were relaxed by a learned potential and then loosely by DFT, which in a few left the potential's cell as it was.", "Without spin–orbit coupling, which lowers free atoms of Tl, Pb, Bi and Po, the cohesive energy is too high.", "A label such as Cl1 counts that element's sites, in the structure's order.", "The formation energy is relative to bcc K, hcp Tl, hcp Zn and Cl₂ molecules.", "Our list of phases has no other structure of this formula, so none was compared.", "The gap of a halide in r²SCAN+rVV10 is typically 25 to 35% too narrow, by our tests."], "values": {"formation_energy_eV_per_atom": -1.389, "energy_above_hull_meV_per_atom": 35, "cohesive_energy_eV_per_atom": 2.82, "band_gap_eV": 1.97, "gap_is_direct": false, "least_direct_gap_eV": 2.01, "density_g_per_cm3": 3.41, "volume_Å3_per_atom": 26.71, "magnetic_order": "none", "formation_energy_with_spin_orbit_eV_per_atom": -1.381, "band_gap_with_spin_orbit_eV": 1.97, "least_direct_gap_with_spin_orbit_eV": 1.99, "dimensions_of_bonding": 3, "is_polar": false, "nearest_neighbours_Å": {"Zn–Cl": 2.17, "Tl–Cl": 2.58, "K–Cl": 3.17}, "neighbours": {"K": "6 Cl (4 at 3.17 and 2 at 3.23 Å)", "Tl": "6 Cl (2 at 2.58 and 4 at 2.62 Å) [TlCl₆ octahedron, angles 85 to 95°]", "Zn": "4 Cl (1 at 2.17, 1 at 2.28 and 2 at 2.33 Å) [ZnCl₄ tetrahedron, angles 101 to 127°]", "Cl1": "1 Zn at 2.28 Å and 1 Tl at 2.58 Å (Zn–Cl–Tl 115°)", "Cl2": "1 Zn at 2.17 Å and 1 K at 3.23 Å", "Cl3": "1 Zn at 2.33 Å, 1 Tl at 2.62 Å (Zn–Cl–Tl 123°) and 1 K at 3.17 Å"}, "lowest_mixture_of_other_formulas": [{"formula": "ZnCl2", "space_group": "P4_2/nmc", "share_of_atoms": 0.5, "formation_energy_eV_per_atom": -1.424, "structure_is_from": "the Materials Project"}, {"formula": "KTlCl4", "space_group": "I4_1/a", "share_of_atoms": 0.5, "formation_energy_eV_per_atom": -1.424, "structure_is_from": "the Materials Project"}], "energy_above_that_mixture_meV_per_atom": 35}, "structure": {"cell": {"a": 10.033, "b": 7.138, "c": 9.034, "beta": 97.78}, "sites": [["K", "2a", 0, 0, 0], ["Tl", "2c", 0, 0, 0.5], ["Zn", "4i", 0.3823, 0, 0.7256], ["Cl", "4i", 0.2563, 0, 0.4962], ["Cl", "4i", 0.3103, 0, 0.9421], ["Cl", "8j", 0.0292, 0.2491, 0.7154]], "relaxed_in": "r²SCAN+rVV10", "before_relaxation": {"source": "a calculated one from the Alexandria database", "space_group": "C2/m", "cell": {"a": 10.537, "b": 7.295, "c": 9.428, "beta": 93.97}, "sites": [["K", "2a", 0, 0, 0], ["Tl", "2c", 0, 0, 0.5], ["Zn", "4i", 0.367, 0, 0.7176], ["Cl", "4i", 0.2499, 0, 0.5032], ["Cl", "4i", 0.2952, 0, 0.9306], ["Cl", "8j", 0.0088, 0.2487, 0.7072]]}}, "notes_on_the_results": {"notes": ["Through its 6 Cl, Tl shares corners with 6 Zn. Through its 4 Cl, Zn shares corners with 3 Tl. That count leaves out K.", "No moments survive from a start with parallel spins.", "The band gap is indirect, from the zone-boundary point k = (0, 0, 0.5) to Γ. The least direct gap lies at Γ. Here k is in the reciprocal axes of the conventional cell."], "on_the_method": {"known_error": "On compounds with a large volume per atom in our tests, it missed measured formation enthalpies by 0.06 eV per atom and volumes by 1.7% on average. Its competing phases and elements may have used any of our builds. Put on one zero, their energies agreed within 0.13 meV per atom in nine of ten, but about one magnetic run in fifty ended in another state."}}, "run_times": {"relaxation_and_ground_state": ["The learned potential PET-MAD, first guess at the structure, which DFT may not use (12 atoms): 15 s on 4 vCPUs (AMD EPYC).", "r²SCAN+rVV10 single point, 2 runs (12 atoms): 14 s (24 k-points) and 31 s (36 k-points, spin-polarised) on 4 vCPUs (Intel Xeon).", "r²SCAN+rVV10 single point (12 atoms, 128 k-points): 8 s on 16 vCPUs (Intel Xeon).", "r²SCAN+rVV10 relaxation (12 atoms, 36 k-points, 7 steps): 20 s on 16 vCPUs (Intel Xeon).", "r²SCAN+rVV10 single point with band energies (12 atoms, 36 k-points, bands at 75 k-points): 18 s on 16 vCPUs (Intel Xeon).", "r²SCAN+rVV10 single point with band energies (12 atoms, 36 k-points, bands at 21 k-points): 32 s on 4 vCPUs (Intel Xeon).", "r²SCAN+rVV10+SOC single point with band energies (12 atoms, 24 k-points, bands at 9 k-points): 12 s on 16 vCPUs (Intel Xeon).", "Together these used 22 vCPU-minutes."]}}